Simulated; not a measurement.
{"material": "amorphous Mg₀.₇Hf₀.₃O₀.₉₅N₀.₂₄ on 4H-SiC", "family": "amorphous insulators on GaN and silicon carbide", "design": {"channel": "4H-SiC", "host": "Mg", "guest": "Hf", "share": 0.3, "nitrogen": 0.2}, "what": "one cell of amorphous Mg₀.₇Hf₀.₃O₀.₉₅N₀.₂₄", "formula": "Hf17Mg40N14O53", "method": "Quenched from the melt with the learned potential PET-MAD, which also gave the vibrations, and relaxed with its cell in r²SCAN (our DFT code). The gap with vibrations is from one snapshot, so its difference from the gap at rest is noisy. A gap is at Γ. It passes over one filled level for every 20 anions, and up to as many empty ones that are spread over fewer than ten atoms. The optical permittivity is from r²SCAN in VASP.", "check_against_measurements": {"summary": "Barriers for holes were compared with 18 photoemission values from three groups, mostly of simple oxides on GaN. A change of insulator within one group's values was 0.63 eV off, against 1.03 eV for predicting no change, but among the metal oxides alone it was hardly better than predicting no change. Barriers for electrons failed the same check (1.6 eV off, no better than no change), and oxynitrides, the interface's own dipole and the other properties are unchecked.", "properties": {"barrier for holes": {"bar": "missed, with an error in a change of 0.63 eV, where 0.5 was allowed and predicting no change gives 1.03", "least_change_taken_as_resolved": "0.65 eV"}}, "failed": {"barrier for electrons": "an error in a change of 1.63 eV, against a bar of 0.50 and 1.60 for predicting no change"}}, "known_limit": "Against 12 measured cases on GaN and SiC, ten of this method's conduction edges were within about 0.8 eV, as often high as low. MgO's was about 3 eV too low, and that of an oxide of Al and Ti 1.5 eV too high. So a change in the barrier for electrons between insulators was no better than predicting none.", "caveats": ["By our own rule, a cell is partly crystallised if its cations' strongest Bragg peak is over half a perfect crystal's. Glassy ones have 0.15 to 0.4 of it, and some lie between.", "The hybrid's gaps of these glasses can miss those of real films by about 2 eV either way. Silica's is 9.9 eV against a measured 8.9 (Afanas'ev and Stesmans, 2000), and MgO's barriers on GaN are 2.3 eV for holes and 0.1 for electrons, against a measured 1.2 and 2.8 (Supardan and colleagues, 2019)."], "quench_ps": 13.8, "partly_crystallised": false, "density_g_cm3": 5.649, "optical_permittivity_zz": 3.895, "gap_ev": {"r2scan": 3.237, "hse06": 4.025, "dielectric_dependent_pbe0": 4.809, "dielectric_dependent_pbe0_with_vibrations": 4.684}, "cations": {"Hf": {"anions_around": 5.941, "median_bond_angstrom": 2.108}, "Mg": {"anions_around": 4.825, "median_bond_angstrom": 2.068}}, "largest_force_left_ev_angstrom": 0.048, "structure_from_learned_potential": {"lattice_angstrom": [[11.407, 0.0, 0.0], [0.0, 11.407, 0.0], [0.0, 0.0, 11.407]], "sites_fractional": [["Mg", 0.4424, 0.5388, 0.3938], ["O", 0.5907, 0.8277, 0.2955], ["Mg", 0.7313, 0.48, 0.8728], ["N", 0.9725, 0.1911, 0.0672], ["Mg", 0.8316, 0.993, 0.4263], ["O", 0.4394, 0.5019, 0.0323], ["O", 0.5122, 0.8407, 0.7836], ["Hf", 0.6083, 0.425, 0.6218], ["Hf", 0.5024, 0.9931, 0.855], ["O", 0.0433, 0.7427, 0.808], ["Mg", 0.9637, 0.1169, 0.2366], ["O", 0.0315, 0.4851, 0.7434], ["Mg", 0.1905, 0.6928, 0.7249], ["Hf", 0.6795, 0.6764, 0.3257], ["O", 0.7291, 0.7009, 0.1434], ["Hf", 0.2471, 0.0058, 0.1048], ["O", 0.1897, 0.1493, 0.0059], ["Mg", 0.7409, 0.7335, 0.9257], ["O", 0.3306, 0.1745, 0.4129], ["Hf", 0.3481, 0.3181, 0.5158], ["O", 0.381, 0.4311, 0.8142], ["O", 0.0932, 0.7872, 0.3976], ["O", 0.5448, 0.577, 0.7132], ["Mg", 0.6032, 0.7381, 0.6585], ["O", 0.2904, 0.2687, 0.6825], ["O", 0.5867, 0.0023, 0.0174], ["Hf", 0.835, 0.3056, 0.081], ["Mg", 0.685, 0.1372, 0.2719], ["N", 0.6393, 0.0744, 0.7504], ["N", 0.1408, 0.024, 0.2521], ["O", 0.881, 0.6062, 0.928], ["Hf", 0.6632, 0.3962, 0.2714], ["Mg", 0.1076, 0.8424, 0.238], ["O", 0.2954, 0.3291, 0.1382], ["O", 0.8557, 0.0597, 0.8563], ["O", 0.7152, 0.1994, 0.9915], ["Hf", 0.024, 0.0933, 0.9207], ["Mg", 0.7637, 0.0287, 0.0201], ["O", 0.8249, 0.8636, 0.001], ["N", 0.3874, 0.037, 0.2076], ["Mg", 0.3793, 0.8775, 0.651], ["O", 0.4288, 0.2042, 0.9219], ["Mg", 0.2111, 0.4201, 0.7531], ["Mg", 0.398, 0.2255, 0.2576], ["N", 0.2237, 0.5754, 0.5979], ["Mg", 0.0004, 0.4625, 0.9182], ["Mg", 0.206, 0.434, 0.3278], ["O", 0.3837, 0.0488, 0.729], ["Mg", 0.3461, 0.7335, 0.2134], ["O", 0.0925, 0.3063, 0.2687], ["Mg", 0.0813, 0.4867, 0.5377], ["O", 0.5159, 0.2526, 0.5996], ["Mg", 0.9879, 0.1042, 0.6152], ["Mg", 0.8119, 0.7832, 0.5379], ["O", 0.7819, 0.5011, 0.6926], ["O", 0.1612, 0.3882, 0.9359], ["O", 0.931, 0.3957, 0.5107], ["N", 0.5626, 0.5541, 0.2691], ["O", 0.307, 0.588, 0.2932], ["Mg", 0.8564, 0.5756, 0.1195], ["Mg", 0.9681, 0.6752, 0.373], ["O", 0.4538, 0.4649, 0.544], ["O", 0.0772, 0.5412, 0.3689], ["O", 0.3214, 0.6818, 0.8448], ["O", 0.207, 0.8537, 0.6587], ["Mg", 0.4527, 0.2705, 0.7649], ["Mg", 0.1001, 0.9095, 0.7782], ["O", 0.9742, 0.4344, 0.0974], ["N", 0.6982, 0.1182, 0.4502], ["N", 0.8219, 0.2908, 0.2705], ["Mg", 0.3329, 0.7941, 0.9746], ["Mg", 0.5467, 0.1806, 0.0492], ["O", 0.6868, 0.6633, 0.5018], ["Hf", 0.5764, 0.0772, 0.5708], ["Mg", 0.9613, 0.4225, 0.3075], ["Mg", 0.9874, 0.7853, 0.9761], ["N", 0.5668, 0.2615, 0.2089], ["O", 0.3415, 0.9633, 0.9433], ["O", 0.4521, 0.7425, 0.5633], ["O", 0.1766, 0.3425, 0.4858], ["Mg", 0.4018, 0.4607, 0.1908], ["O", 0.8493, 0.2205, 0.6582], ["O", 0.9783, 0.7566, 0.1561], ["Hf", 0.4589, 0.5767, 0.8723], ["Mg", 0.5768, 0.6131, 0.0957], ["O", 0.9291, 0.6514, 0.558], ["Hf", 0.8281, 0.8461, 0.1835], ["Mg", 0.2817, 0.116, 0.8645], ["O", 0.4615, 0.7535, 0.0841], ["N", 0.6882, 0.3943, 0.4648], ["O", 0.8588, 0.3508, 0.882], ["Mg", 0.0885, 0.8908, 0.53], ["O", 0.4385, 0.9848, 0.5057], ["N", 0.9177, 0.9379, 0.5983], ["O", 0.6703, 0.9061, 0.5797], ["O", 0.7287, 0.4524, 0.1002], ["N", 0.7775, 0.7656, 0.7481], ["O", 0.231, 0.8232, 0.1153], ["O", 0.8354, 0.5633, 0.3139], ["O", 0.6286, 0.3431, 0.7862], ["Hf", 0.7465, 0.2082, 0.8109], ["Hf", 0.2933, 0.0027, 0.3672], ["Hf", 0.9107, 0.6438, 0.7364], ["O", 0.3289, 0.8277, 0.3582], ["Mg", 0.343, 0.3615, 0.9728], ["N", 0.8074, 0.0197, 0.2086], ["Mg", 0.4887, 0.8391, 0.4315], ["O", 0.6267, 0.6085, 0.9299], ["O", 0.1646, 0.0464, 0.5029], ["N", 0.1082, 0.0957, 0.7631], ["O", 0.8345, 0.8094, 0.3644], ["O", 0.3774, 0.3832, 0.3473], ["Hf", 0.8151, 0.2587, 0.459], ["Hf", 0.1205, 0.3007, 0.0918], ["O", 0.0728, 0.934, 0.9554], ["Mg", 0.2153, 0.6702, 0.4299], ["Hf", 0.7846, 0.9409, 0.7175], ["Mg", 0.3917, 0.5988, 0.6263], ["Mg", 0.1234, 0.1934, 0.404], ["Mg", 0.2429, 0.1031, 0.6414], ["Mg", 0.5176, 0.9084, 0.1515], ["Mg", 0.811, 0.5274, 0.5031], ["Mg", 0.9091, 0.3781, 0.6908], ["O", 0.9542, 0.1386, 0.4292]]}, "structure_after_r2scan": {"lattice_angstrom": [[11.48, 0.164, -0.002], [0.164, 11.544, -0.228], [-0.002, -0.228, 11.208]], "sites_fractional": [["Mg", 0.4438, 0.5657, 0.4136], ["O", 0.6, 0.8303, 0.2909], ["Mg", 0.7333, 0.478, 0.8777], ["N", 0.9687, 0.1895, 0.0671], ["Mg", 0.79, 0.9817, 0.4154], ["O", 0.4381, 0.5073, 0.045], ["O", 0.5108, 0.8461, 0.7602], ["Hf", 0.608, 0.4249, 0.6287], ["Hf", 0.5004, 0.9944, 0.845], ["O", 0.042, 0.7343, 0.81], ["Mg", 0.9532, 0.1178, 0.237], ["O", 0.0283, 0.4759, 0.7417], ["Mg", 0.1858, 0.6905, 0.7203], ["Hf", 0.6883, 0.6795, 0.3277], ["O", 0.7371, 0.6978, 0.1416], ["Hf", 0.2467, 0.0115, 0.1031], ["O", 0.1864, 0.1505, 0.0067], ["Mg", 0.7427, 0.7289, 0.9297], ["O", 0.3724, 0.1733, 0.4307], ["Hf", 0.3515, 0.3277, 0.5236], ["O", 0.3809, 0.442, 0.8238], ["O", 0.1013, 0.776, 0.3952], ["O", 0.5452, 0.5809, 0.7219], ["Mg", 0.6061, 0.7275, 0.6567], ["O", 0.2926, 0.2779, 0.691], ["O", 0.5863, 0.0003, 0.0107], ["Hf", 0.8308, 0.3029, 0.0796], ["Mg", 0.6799, 0.1444, 0.2649], ["N", 0.636, 0.076, 0.747], ["N", 0.1463, 0.0309, 0.2557], ["O", 0.8763, 0.5957, 0.9271], ["Hf", 0.6596, 0.3996, 0.2762], ["Mg", 0.1184, 0.8483, 0.2427], ["O", 0.2804, 0.3457, 0.1511], ["O", 0.8537, 0.0604, 0.8557], ["O", 0.7113, 0.1965, 0.995], ["Hf", 0.0232, 0.0956, 0.9143], ["Mg", 0.7627, 0.0259, 0.0191], ["O", 0.8273, 0.8614, 0.9978], ["N", 0.3906, 0.0508, 0.1995], ["Mg", 0.375, 0.8756, 0.6403], ["O", 0.422, 0.2135, 0.9271], ["Mg", 0.2108, 0.425, 0.7592], ["Mg", 0.404, 0.2326, 0.2654], ["N", 0.2247, 0.5569, 0.6022], ["Mg", 0.9971, 0.4559, 0.9177], ["Mg", 0.2029, 0.409, 0.3232], ["O", 0.3814, 0.0549, 0.7228], ["Mg", 0.3426, 0.7311, 0.1991], ["O", 0.0803, 0.2938, 0.2701], ["Mg", 0.0816, 0.4695, 0.5427], ["O", 0.5183, 0.2609, 0.6095], ["Mg", 0.9798, 0.1013, 0.6165], ["Mg", 0.8255, 0.7823, 0.5413], ["O", 0.7816, 0.4995, 0.6955], ["O", 0.1592, 0.388, 0.9382], ["O", 0.9294, 0.3893, 0.5079], ["N", 0.5656, 0.5618, 0.2798], ["O", 0.3127, 0.5999, 0.2971], ["Mg", 0.8542, 0.5664, 0.1179], ["Mg", 0.9736, 0.6686, 0.3725], ["O", 0.4575, 0.4683, 0.5517], ["O", 0.0812, 0.5277, 0.3708], ["O", 0.3274, 0.686, 0.8307], ["O", 0.2063, 0.8446, 0.6539], ["Mg", 0.4524, 0.2833, 0.7755], ["Mg", 0.0795, 0.9064, 0.758], ["O", 0.9703, 0.4299, 0.0984], ["N", 0.6845, 0.1275, 0.4445], ["N", 0.8169, 0.2867, 0.27], ["Mg", 0.3301, 0.8046, 0.9602], ["Mg", 0.5403, 0.179, 0.0492], ["O", 0.6953, 0.6694, 0.5051], ["Hf", 0.5674, 0.0856, 0.567], ["Mg", 0.9562, 0.4153, 0.3153], ["Mg", 0.9981, 0.7952, 0.9771], ["N", 0.5634, 0.2711, 0.2071], ["O", 0.344, 0.9696, 0.9377], ["O", 0.4471, 0.7197, 0.54], ["O", 0.1789, 0.3217, 0.4832], ["Mg", 0.4005, 0.4698, 0.2061], ["O", 0.8409, 0.2186, 0.6558], ["O", 0.9889, 0.7706, 0.1543], ["Hf", 0.4605, 0.5836, 0.886], ["Mg", 0.5827, 0.6074, 0.1026], ["O", 0.933, 0.6439, 0.5592], ["Hf", 0.8314, 0.844, 0.1809], ["Mg", 0.2811, 0.1241, 0.8628], ["O", 0.4607, 0.751, 0.0681], ["N", 0.6889, 0.3973, 0.4685], ["O", 0.8581, 0.3448, 0.8819], ["Mg", 0.1002, 0.8937, 0.5208], ["O", 0.447, 0.9702, 0.5058], ["N", 0.9393, 0.9278, 0.6237], ["O", 0.6986, 0.921, 0.5621], ["O", 0.7253, 0.4523, 0.1023], ["N", 0.776, 0.7649, 0.7474], ["O", 0.2311, 0.8293, 0.1043], ["O", 0.8399, 0.5612, 0.3137], ["O", 0.6287, 0.3477, 0.7975], ["Hf", 0.7408, 0.2074, 0.812], ["Hf", 0.311, 0.0139, 0.3658], ["Hf", 0.9095, 0.6384, 0.7399], ["O", 0.3396, 0.8454, 0.3322], ["Mg", 0.3374, 0.3731, 0.983], ["N", 0.8012, 0.0157, 0.2112], ["Mg", 0.4851, 0.8283, 0.4191], ["O", 0.6293, 0.6074, 0.9355], ["O", 0.1791, 0.0453, 0.498], ["N", 0.1054, 0.1062, 0.7566], ["O", 0.8406, 0.8056, 0.3644], ["O", 0.3738, 0.3904, 0.3566], ["Hf", 0.8096, 0.2539, 0.4604], ["Hf", 0.1127, 0.3, 0.0925], ["O", 0.0737, 0.9375, 0.9409], ["Mg", 0.2045, 0.6433, 0.4327], ["Hf", 0.7883, 0.9389, 0.7197], ["Mg", 0.3879, 0.599, 0.6442], ["Mg", 0.1118, 0.1799, 0.4009], ["Mg", 0.2402, 0.1222, 0.6385], ["Mg", 0.5153, 0.9083, 0.1458], ["Mg", 0.8105, 0.5259, 0.508], ["Mg", 0.9053, 0.3721, 0.6919], ["O", 0.9481, 0.1307, 0.4341]]}, "run_times": ["r²SCAN and HSE06 on the channel's crystal in our DFT code (8 atoms): 8 s on 16 vCPUs (Intel Xeon).", "melt, quench and vibrations of the glass with PET-MAD, 6 runs (124 atoms): 1,098 to 3,305 s each on 4 vCPUs (AMD EPYC, Intel Xeon).", "r²SCAN relaxation of the glass in our DFT code, 6 runs (124 atoms): 151 to 532 s each on 16 vCPUs (AMD EPYC, Intel Xeon).", "levels of the glass in our DFT code, once with HSE06 and twice with dielectric-dependent PBE0, 6 runs (124 atoms): 414 to 1,135 s each on 16 vCPUs (AMD EPYC, Intel Xeon).", "melt and quench of the insulator on the channel with PET-MAD, 10 runs (288 atoms): 795 to 2,026 s each on 16 vCPUs (AMD EPYC, Intel Xeon).", "r²SCAN relaxation of the stack in our DFT code, 10 runs (384 atoms): 211 to 414 s each on 16 vCPUs (AMD EPYC, Intel Xeon)."]}